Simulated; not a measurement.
{"material": "LaGa₀.₇₅Sc₀.₂₅O₃/PbHf₀.₅Ti₀.₅O₃ on LaGa₀.₇₅Sc₀.₂₅O₃(001)", "family": "junctions of perovskite oxides", "design": {"substrate": "LaGa0.75Sc0.25O3", "face": "001", "first": "LaGa0.75Sc0.25O3", "second": "PbHf0.5Ti0.5O3"}, "junction": "LaGa₀.₇₅Sc₀.₂₅O₃/PbHf₀.₅Ti₀.₅O₃ on LaGa₀.₇₅Sc₀.₂₅O₃(001)", "structure": "perovskite", "substrate": "LaGa₀.₇₅Sc₀.₂₅O₃", "face": "(001)", "method": {"program": "dft", "version": "0.2.0 for most permittivities and relaxations of superlattices", "settings": "PAW at 520 eV. Each layer is relaxed in r²SCAN as a strained bulk crystal. Its band edges are those of a dielectric-dependent hybrid, which is PBE0 with its share of exact exchange set once to the inverse of the layer's electronic permittivity in r²SCAN. r²SCAN adds the shifts from a finer k-mesh and from spin–orbit coupling. The potentials at the atoms of an r²SCAN superlattice line up the two layers, whose middles are held while the interfaces relax, and the barriers are the mean of its two interfaces'."}, "check_against_measurements": {"summary": "The barrier for holes was compared with five measured junctions (Schafranek et al., 2011; Treske et al., 2015; Baniecki et al., 2017; Kim et al., 2019; Hoffmann et al., 2026), which are too few for a verdict. Two of the five are photoemission values that their authors think 0.3 and 0.4 eV too small, and two more junctions were left out since laboratories disagree. Its mean error was 0.58 eV in a value, more than the measured values' mean size of 0.34 eV, and 0.43 eV in a change between two junctions, which beats predicting no change (0.73 eV) only through one of the five. Two barriers calculated as 1.1 eV were measured as 0.16 and 0.30 eV, and one calculated as −0.54 eV as 0.15 eV. HSE06, which hadn't been chosen beforehand, did better on the same five, with 0.37 eV in a value and 0.16 eV in a change. The barrier for electrons did worse than predicting no change, with a mean error of 1.2 eV on six junctions, whose values were derived from valence offsets and gaps, or from tunnelling fits that their authors call underestimates (Kim et al., 2017 and 2019; Cho et al., 2021). Alloys and the gaps are unchecked.", "properties": {"barrier for holes": {"bar": "missed, with too few cases, an error in a change of 0.43 eV, against a bar of 0.35 and 0.73 for predicting no change, and an error in a value of 0.58 eV, against a bar of 0.17", "least_change_taken_as_resolved": "0.75 eV"}}, "failed": {"barrier for electrons": "an error in a change of 0.83 eV, against a bar of 0.13 and 0.27 for predicting no change"}}, "warnings": "An alloy is one small ordered cell, the interfaces are undoped, and the atoms don't vibrate. Whether a layer could be grown, or would relax its strain, separate or take another structure, is untested. Each bulk layer keeps a centre of inversion, so a ferroelectric is calculated unpolarised. The superlattice's free planes can polarise. In five junctions with a titanate, barring their moves in the plane changed the r²SCAN line-up by up to 0.05 eV. Relaxed in the DFT code's r²SCAN, eleven alloys' lattice constants lay from 0.1% below to 0.8% above the interpolated ones, so an alloy's strains can be out by that much. Two B cations in equal amounts are in rock-salt order, whose gap may be far from a random alloy's. The layers share an AO plane at one interface and a BO₂ plane at the other, and the barriers are the mean of the two. Those planes leave no charge even where the cations' valences differ, so any electron gas is left out.", "definitions": "The barrier for electrons is the second layer's conduction edge less the first's, and that for holes is the first's valence edge less the second's. Of the four methods, the last is the result, and the only one that the check against measurements speaks of. The substrate only sets the lattice in the plane. Strain is positive under tension, against a lattice that in an alloy is interpolated linearly between calculated ones.", "barriers_from_the_first_layer_into_the_second_eV": {"r²SCAN": {"electrons": -2.044, "holes": -0.469}, "HSE06": {"electrons": -2.016, "holes": -0.8}, "dielectric-dependent hybrid": {"electrons": -2.168, "holes": -1.052}, "that hybrid with spin–orbit coupling": {"electrons": -2.277, "holes": -1.039}}, "calculated_alignment": "straddling (type I)", "layers": [{"material": "LaGa₀.₇₅Sc₀.₂₅O₃", "is_an_ordered_model_of_an_alloy": true, "strains_along_the_cell_vectors_in_the_plane_percent": [0.0, 0.0], "principal_strains_in_the_plane_percent": [0.0, 0.0], "strain_along_the_growth_percent": 0.07, "mean_bonds_A": {"Ga–O": 1.991, "Sc–O": 2.07}, "mean_B_O_B_angles_degrees": {"in the plane": 156.7, "across the plane": 155.6}, "electronic_permittivity_r2scan": 4.63, "share_of_exact_exchange": 0.216, "orbitals_of_the_edges_r2scan": {"valence": {"O 2p": 0.957, "Ga 3d": 0.007, "La 5p": 0.021, "La 5d": 0.009}, "conduction": {"O 2s": 0.011, "O 2p": 0.026, "Ga 4p": 0.007, "Sc 3d": 0.277, "La 5d": 0.171, "La 4f": 0.508}}, "gap_eV": {"r²SCAN": 4.964, "HSE06": 6.063, "dielectric-dependent hybrid": 6.467, "that hybrid with spin–orbit coupling": 6.467}, "structure_before_relaxing_A": {"symbols": ["O", "O", "O", "O", "O", "O", "O", "O", "O", "O", "O", "O", "Ga", "Ga", "Ga", "Sc", "La", "La", "La", "La"], "cell": [[5.565, 0.0, 0.0], [0.0, 5.565, 0.0], [0.0, 0.0, 7.87]], "positions": [[1.252125, 1.530375, -0.196752], [4.034625, 1.252125, 0.196752], [1.530375, 4.312875, -0.196752], [4.312875, 4.034625, 0.196752], [0.278247, 0.0, 1.9675], [2.504253, 2.7825, 1.9675], [1.252125, 1.530375, 4.131752], [4.034625, 1.252125, 3.738248], [1.530375, 4.312875, 4.131752], [4.312875, 4.034625, 3.738248], [-0.278247, 0.0, 5.9025], [3.060747, 2.7825, 5.9025], [0.0, 0.0, 0.0], [2.7825, 2.7825, 0.0], [0.0, 0.0, 3.935], [2.7825, 2.7825, 3.935], [2.7825, 0.0, 1.9675], [0.0, 2.7825, 1.9675], [2.7825, 0.0, 5.9025], [0.0, 2.7825, 5.9025]]}, "structure_after_relaxing_A": {"symbols": ["O", "O", "O", "O", "O", "O", "O", "O", "O", "O", "O", "O", "Ga", "Ga", "Ga", "Sc", "La", "La", "La", "La"], "cell": [[5.565, 0.0, 0.0], [0.0, 5.565, 0.0], [-0.015183, -0.00284, 7.875495]], "positions": [[1.232048, 1.529903, 7.554935], [4.036533, 1.244214, 0.319417], [1.513284, 4.317946, 7.556078], [4.317769, 4.032257, 0.32056], [0.429571, 0.082294, 1.942813], [2.374126, 2.84961, 1.904235], [1.129608, 1.570903, 4.2488], [3.998713, 1.142539, 3.62128], [1.551104, 4.419621, 4.254214], [4.420209, 3.991257, 3.626695], [5.120246, -0.085134, 5.932682], [3.175691, 2.71255, 5.97126], [0.0, -0.0, 0.0], [2.7825, 2.7825, 0.0], [-0.007591, -0.00142, 3.937747], [2.774909, 2.78108, 3.937747], [2.821283, -0.144652, 1.930739], [-0.03372, 2.616197, 1.938371], [2.728534, 0.141812, 5.944756], [0.018537, 2.945963, 5.937123]]}}, {"material": "PbHf₀.₅Ti₀.₅O₃", "is_an_ordered_model_of_an_alloy": true, "strains_along_the_cell_vectors_in_the_plane_percent": [-2.18, -2.18], "principal_strains_in_the_plane_percent": [-2.18, -2.18], "strain_along_the_growth_percent": 2.26, "mean_bonds_A": {"Hf–O": 2.071, "Ti–O": 1.963}, "mean_B_O_B_angles_degrees": {"in the plane": 160.5, "across the plane": 174.8}, "electronic_permittivity_r2scan": 6.63, "share_of_exact_exchange": 0.151, "orbitals_of_the_edges_r2scan": {"valence": {"O 2p": 0.743, "Pb 6s": 0.249}, "conduction": {"O 2p": 0.018, "Hf 5d": 0.174, "Ti 3d": 0.783, "Pb 6p": 0.024}}, "gap_eV": {"r²SCAN": 2.451, "HSE06": 3.247, "dielectric-dependent hybrid": 3.247, "that hybrid with spin–orbit coupling": 3.151}, "structure_before_relaxing_A": {"symbols": ["O", "O", "O", "O", "O", "O", "O", "O", "O", "O", "O", "O", "Hf", "Ti", "Ti", "Hf", "Pb", "Pb", "Pb", "Pb"], "cell": [[5.565, 0.0, 0.0], [0.0, 5.565, 0.0], [0.0, 0.0, 8.153095]], "positions": [[1.252125, 1.530375, -0.203814], [4.034625, 1.252125, 0.203814], [1.530375, 4.312875, -0.203814], [4.312875, 4.034625, 0.203814], [0.278269, 0.0, 2.038274], [2.504231, 2.7825, 2.038274], [1.530375, 1.252125, 4.280361], [4.312875, 1.530375, 3.872734], [1.252125, 4.034625, 4.280361], [4.034625, 4.312875, 3.872734], [-0.278269, 0.0, 6.114821], [3.060769, 2.7825, 6.114821], [0.0, 0.0, 0.0], [2.7825, 2.7825, 0.0], [0.0, 0.0, 4.076547], [2.7825, 2.7825, 4.076547], [2.7825, 0.0, 2.038274], [0.0, 2.7825, 2.038274], [2.7825, 0.0, 6.114821], [0.0, 2.7825, 6.114821]]}, "structure_after_relaxing_A": {"symbols": ["O", "O", "O", "O", "O", "O", "O", "O", "O", "O", "O", "O", "Hf", "Ti", "Ti", "Hf", "Pb", "Pb", "Pb", "Pb"], "cell": [[5.565, 0.0, 0.0], [0.0, 5.565, 0.0], [-0.007, -0.035663, 8.228163]], "positions": [[1.188874, 1.634994, 8.226282], [3.895916, 1.197628, 0.071045], [1.662084, 4.331709, 8.157118], [4.369127, 3.894343, 0.00188], [0.060081, -0.08013, 2.101958], [2.71892, 2.844799, 2.012124], [1.583127, 1.094012, 4.115962], [4.448084, 1.56704, 4.043037], [1.109917, 3.962297, 4.185126], [3.974873, 4.435325, 4.112201], [5.49792, 0.044468, 6.126205], [2.839081, 2.684538, 6.216039], [0.0, -0.0, -0.0], [2.7825, 2.7825, -0.0], [-0.0035, -0.017831, 4.114081], [2.779, 2.764669, 4.114081], [2.764812, -0.03303, 2.060834], [0.014188, 2.797698, 2.053247], [2.793189, -0.002633, 6.167329], [-0.021188, 2.731639, 6.174915]]}}], "superlattice": {"thicknesses_A": {"LaGa₀.₇₅Sc₀.₂₅O₃": 21.7, "PbHf₀.₅Ti₀.₅O₃": 26.7}, "atoms_held": [1, 3, 6, 8, 11, 14, 17, 20, 23, 26, 29, 31, 34, 36, 39, 42, 45, 48, 51, 53, 56, 59, 63, 66, 70, 73, 76, 79, 82, 85, 89, 92, 95, 98, 102, 105, 108, 111, 115, 118], "structure_before_relaxing_A": {"symbols": ["O", "O", "O", "O", "O", "O", "O", "O", "O", "O", "O", "O", "O", "O", "O", "O", "O", "O", "O", "O", "O", "O", "O", "O", "O", "O", "O", "O", "O", "O", "O", "O", "O", "Ga", "Ga", "Ga", "Ga", "Ga", "Ga", "Ga", "Ga", "Sc", "Sc", "Sc", "La", "La", "La", "La", "La", "La", "La", "La", "La", "La", "La", "O", "O", "O", "O", "O", "O", "O", "O", "O", "O", "O", "O", "O", "O", "O", "O", "O", "O", "O", "O", "O", "O", "O", "O", "O", "O", "O", "O", "O", "O", "O", "O", "O", "O", "O", "O", "O", "O", "O", "Hf", "Hf", "Hf", "Ti", "Ti", "Ti", "Ti", "Ti", "Ti", "Ti", "Hf", "Hf", "Hf", "Pb", "Pb", "Pb", "Pb", "Pb", "Pb", "Pb", "Pb", "Pb", "Pb", "Pb", "Pb", "Pb"], "cell": [[5.565, 0.0, 0.0], [0.0, 5.565, 0.0], [-0.064503, -0.123715, 48.399141]], "positions": [[1.182728, 1.409028, 48.078581], [1.232048, 1.529903, 7.554935], [1.216865, 1.527063, 15.43043], [4.02135, 1.241374, 8.194912], [4.006167, 1.238534, 16.070407], [1.463964, 4.197071, 48.079724], [1.513284, 4.317946, 7.556078], [1.498101, 4.315106, 15.431573], [4.302586, 4.029417, 8.196055], [4.287403, 4.026577, 16.07155], [0.429571, 0.082294, 1.942813], [0.414388, 0.079454, 9.818308], [0.399205, 0.076614, 17.693803], [2.374126, 2.84961, 1.904235], [2.358943, 2.84677, 9.77973], [2.34376, 2.84393, 17.655225], [1.129608, 1.570903, 4.2488], [1.114425, 1.568063, 12.124295], [1.099242, 1.565223, 19.99979], [3.998713, 1.142539, 3.62128], [3.98353, 1.139699, 11.496775], [3.968347, 1.136859, 19.37227], [1.551104, 4.419621, 4.254214], [1.535921, 4.416781, 12.129709], [1.520738, 4.413941, 20.005204], [4.420209, 3.991257, 3.626695], [4.405026, 3.988417, 11.50219], [4.389843, 3.985577, 19.377685], [5.120246, 5.479866, 5.932682], [5.105063, 5.477026, 13.808177], [3.175691, 2.71255, 5.97126], [3.160508, 2.70971, 13.846755], [3.145325, 2.70687, 21.72225], [-0.0, -0.0, 0.0], [5.549817, -0.00284, 7.875495], [5.534634, -0.00568, 15.75099], [2.767317, 2.77966, 7.875495], [2.752134, 2.77682, 15.75099], [5.557409, -0.00142, 3.937747], [5.542226, -0.00426, 11.813242], [5.527043, -0.0071, 19.688737], [2.774909, 2.78108, 3.937747], [2.759726, 2.77824, 11.813242], [2.744543, 2.7754, 19.688737], [2.821283, 5.420348, 1.930739], [2.8061, 5.417508, 9.806234], [2.790917, 5.414668, 17.681729], [5.53128, 2.616197, 1.938371], [5.516097, 2.613357, 9.813866], [5.500914, 2.610517, 17.689361], [2.728534, 0.141812, 5.944756], [2.713351, 0.138972, 13.820251], [0.018537, 2.945963, 5.937123], [0.003354, 2.943123, 13.812618], [-0.011829, 2.940283, 21.688113], [1.152371, 1.653931, 23.712771], [1.14537, 1.618268, 31.940934], [1.138371, 1.582605, 40.169097], [3.852413, 1.180902, 23.785697], [3.845413, 1.145239, 32.01386], [3.838413, 1.109576, 40.242023], [3.895916, 1.197628, 0.071045], [1.62558, 4.350646, 23.643607], [1.618581, 4.314983, 31.87177], [1.61158, 4.27932, 40.099933], [4.325624, 3.877617, 23.716532], [4.318624, 3.841954, 31.944695], [4.311624, 3.806291, 40.172858], [4.369127, 3.894343, 0.00188], [0.016578, 5.468144, 25.81661], [0.009578, 5.432481, 34.044773], [0.002578, 5.396818, 42.272936], [2.675416, 2.828073, 25.726776], [2.668416, 2.79241, 33.954939], [2.661416, 2.756747, 42.183102], [1.539624, 1.077286, 27.830614], [1.532624, 1.041623, 36.058777], [1.525624, 1.00596, 44.28694], [4.40458, 1.550314, 27.757689], [4.39758, 1.514651, 35.985852], [4.39058, 1.478988, 44.214015], [1.066414, 3.945571, 27.899778], [1.059414, 3.909908, 36.127941], [1.052414, 3.874245, 44.356104], [3.931369, 4.418599, 27.826853], [3.92437, 4.382936, 36.055016], [3.91737, 4.347273, 44.283179], [5.461416, 0.063405, 21.612694], [5.454416, 0.027742, 29.840857], [5.447416, -0.007921, 38.06902], [5.440416, -0.043584, 46.297183], [2.795578, 2.667812, 29.930691], [2.788578, 2.632149, 38.158854], [2.781578, 2.596486, 46.387017], [5.521497, -0.016726, 23.714652], [5.514496, -0.052389, 31.942815], [5.507496, -0.088052, 40.170978], [2.738997, 2.765774, 23.714652], [2.731996, 2.730111, 31.942815], [2.724996, 2.694448, 40.170978], [2.7825, 2.7825, 0.0], [5.517997, -0.034557, 27.828733], [5.510996, -0.07022, 36.056896], [5.503996, -0.105883, 44.285059], [2.735496, 2.747943, 27.828733], [2.728497, 2.71228, 36.056896], [2.721496, 2.676617, 44.285059], [2.721308, -0.049756, 25.775486], [2.714308, -0.085419, 34.003649], [2.707308, 5.443918, 42.231812], [-0.029315, 2.780972, 25.767899], [-0.036315, 2.745309, 33.996062], [-0.043315, 2.709646, 42.224225], [2.756685, 0.016304, 21.653818], [2.749686, -0.019359, 29.881981], [2.742685, -0.055022, 38.110144], [2.735685, -0.090685, 46.338307], [5.500309, 2.714913, 29.889567], [5.493309, 2.67925, 38.11773], [5.486309, 2.643587, 46.345893]]}, "structure_after_relaxing_A": {"symbols": ["O", "O", "O", "O", "O", "O", "O", "O", "O", "O", "O", "O", "O", "O", "O", "O", "O", "O", "O", "O", "O", "O", "O", "O", "O", "O", "O", "O", "O", "O", "O", "O", "O", "Ga", "Ga", "Ga", "Ga", "Ga", "Ga", "Ga", "Ga", "Sc", "Sc", "Sc", "La", "La", "La", "La", "La", "La", "La", "La", "La", "La", "La", "O", "O", "O", "O", "O", "O", "O", "O", "O", "O", "O", "O", "O", "O", "O", "O", "O", "O", "O", "O", "O", "O", "O", "O", "O", "O", "O", "O", "O", "O", "O", "O", "O", "O", "O", "O", "O", "O", "O", "Hf", "Hf", "Hf", "Ti", "Ti", "Ti", "Ti", "Ti", "Ti", "Ti", "Hf", "Hf", "Hf", "Pb", "Pb", "Pb", "Pb", "Pb", "Pb", "Pb", "Pb", "Pb", "Pb", "Pb", "Pb", "Pb"], "cell": [[5.565, 0.0, 0.0], [0.0, 5.565, 0.0], [-0.064503, -0.123715, 48.399141]], "positions": [[1.356095, 1.256497, 48.243199], [1.232048, 1.529903, 7.554935], [1.213146, 1.529027, 15.426685], [4.02135, 1.241374, 8.194912], [3.99922, 1.233115, 16.060509], [1.360751, 4.028479, 48.236585], [1.513284, 4.317946, 7.556078], [1.496915, 4.314241, 15.431593], [4.302586, 4.029417, 8.196055], [4.28212, 4.02664, 16.063541], [0.380846, 0.055208, 1.932601], [0.414388, 0.079454, 9.818308], [0.384294, 0.069808, 17.674086], [2.444928, 2.811848, 1.889801], [2.358943, 2.84677, 9.77973], [2.357627, 2.834731, 17.648822], [1.103321, 1.602439, 4.20477], [1.114425, 1.568063, 12.124295], [1.039421, 1.606752, 19.926515], [3.963843, 1.114631, 3.617509], [3.98353, 1.139699, 11.496775], [3.973341, 1.145885, 19.355105], [1.578369, 4.448287, 4.212971], [1.535921, 4.416781, 12.129709], [1.470898, 4.370597, 19.916647], [4.452248, 3.96091, 3.627303], [4.405026, 3.988417, 11.50219], [4.372876, 3.982002, 19.403551], [5.129012, 5.480642, 5.921577], [5.105063, 5.477026, 13.808177], [3.170626, 2.712757, 5.96522], [3.160508, 2.70971, 13.846755], [3.077557, 2.778727, 21.774479], [0.006084, -0.038648, -0.045473], [5.549817, -0.00284, 7.875495], [5.528091, -0.003803, 15.744162], [2.767317, 2.77966, 7.875495], [2.754328, 2.772201, 15.747443], [5.549453, 0.006784, 3.914708], [5.542226, -0.00426, 11.813242], [5.524381, -0.002643, 19.656146], [2.786598, 2.791338, 3.934173], [2.759726, 2.77824, 11.813242], [2.731211, 2.753092, 19.682992], [2.792431, 5.478457, 1.880489], [2.8061, 5.417508, 9.806234], [2.781037, 5.404497, 17.675171], [5.553181, 2.669492, 1.902423], [5.516097, 2.613357, 9.813866], [5.505763, 2.619755, 17.684314], [2.729966, 0.146446, 5.934537], [2.713351, 0.138972, 13.820251], [0.021524, 2.95197, 5.928284], [0.003354, 2.943123, 13.812618], [-0.013294, 2.957069, 21.617473], [1.123532, 1.688383, 23.485372], [1.14537, 1.618268, 31.940934], [1.128377, 1.590772, 40.155195], [3.846406, 1.228337, 23.917692], [3.845413, 1.145239, 32.01386], [3.834259, 1.112237, 40.257961], [4.159194, 1.361783, 0.256791], [1.525678, 4.302346, 23.509717], [1.618581, 4.314983, 31.87177], [1.616989, 4.284597, 40.096271], [4.305297, 3.916157, 23.859754], [4.318624, 3.841954, 31.944695], [4.306569, 3.804423, 40.206464], [4.199366, 4.119408, 0.260302], [0.125996, 5.481199, 25.832813], [0.009578, 5.432481, 34.044773], [0.094994, 5.395532, 42.290515], [2.520154, 2.8187, 25.740225], [2.668416, 2.79241, 33.954939], [2.606681, 2.732216, 42.202212], [1.542404, 1.072677, 27.887886], [1.532624, 1.041623, 36.058777], [1.538882, 0.986643, 44.422875], [4.380521, 1.527465, 27.732709], [4.39758, 1.514651, 35.985852], [4.416286, 1.475341, 44.224382], [1.055888, 3.940119, 27.947045], [1.059414, 3.909908, 36.127941], [1.069031, 3.857317, 44.45261], [3.941281, 4.40611, 27.771557], [3.92437, 4.382936, 36.055016], [3.921481, 4.33219, 44.235222], [5.217664, -0.079156, 21.688938], [5.413779, 0.014375, 29.845625], [5.447416, -0.007921, 38.06902], [5.317686, -0.114172, 46.345801], [2.813688, 2.671975, 29.934371], [2.788578, 2.632149, 38.158854], [2.946998, 2.648728, 46.393304], [5.504274, 0.056112, 23.733529], [5.514496, -0.052389, 31.942815], [5.499935, -0.089961, 40.200106], [2.77615, 2.809383, 23.695387], [2.731996, 2.730111, 31.942815], [2.714207, 2.687532, 40.166769], [2.739394, 2.745432, -0.072033], [5.534799, -0.014425, 27.83696], [5.510996, -0.07022, 36.056896], [5.473237, -0.128456, 44.40144], [2.733487, 2.762635, 27.827391], [2.728497, 2.71228, 36.056896], [2.726156, 2.646038, 44.28298], [2.729625, -0.011377, 25.821866], [2.714308, -0.085419, 34.003649], [2.648886, 5.428049, 42.245451], [0.007461, 2.847767, 25.785551], [-0.036315, 2.745309, 33.996062], [-0.048708, 2.713904, 42.236424], [2.712477, 0.072339, 21.592971], [2.773577, -0.008963, 29.894686], [2.742685, -0.055022, 38.110144], [2.692908, -0.164447, 46.371358], [5.501215, 2.733563, 29.902693], [5.493309, 2.67925, 38.11773], [5.482453, 2.625967, 46.37525]]}}, "run_times": ["r²SCAN relaxation of a strained layer in the DFT code, 4 runs (20 atoms): 50 to 97 s each on 16 vCPUs (AMD EPYC, Intel Xeon).", "r²SCAN bands and permittivity of a strained layer in the DFT code, 2 runs (20 atoms): 218 to 309 s each on 16 vCPUs (Intel Xeon).", "r²SCAN, HSE06, dielectric-dependent hybrid and spin–orbit levels of a strained layer in the DFT code, 2 runs (20 atoms): 153 to 260 s each on 16 vCPUs (AMD EPYC, Intel Xeon).", "r²SCAN relaxation of the superlattice (120 atoms): 466 s on 16 vCPUs (Intel Xeon)."]}